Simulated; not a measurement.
{"formula": "Ba4Sb6O19", "space_group": "I23", "property": "point defect", "of": {"defect": "Cl on O's site", "site": ["O", "2a", 0, 0, 0]}, "method": {"name": "DD-RSH-CAM supercell at one k-point, with the atoms held where r²SCAN left them after a search in PBEsol, and corrected for its size", "program": "VASP 6.6.1, with our DFT code for the band gap and the permittivities, and pydefect 0.10.1 for the correction", "known_error": "Seventeen donors' levels were 0.19 eV from measured ones on average, but the six deeper than 0.1 eV were 0.4 off and the worst 1.7."}, "notes": ["A DX centre isn't ruled out, since the search has missed that deep state of charge −1 in other such donors. Only the nearest neighbours are listed, so longer bonds may be left out.", "The remaining notes are on the crystal's structure and ground state.", "The gap in r²SCAN is typically 20 to 30% too narrow, by our tests."], "caution": "Some of these results are doubtful; see the notes after them.", "structure": {"cell": {"a": 9.558}, "sites": [["Ba", "8c", 0.1518, 0.1518, 0.1518], ["Sb", "12e", 0.1596, 0.5, 0], ["O", "2a", 0, 0, 0], ["O", "12d", 0.363, 0, 0], ["O", "24f", 0.0179, 0.2907, 0.6575]], "relaxed_in": "r²SCAN", "starting_structure": "a calculated one from the Alexandria database"}, "values": {"host_band_gap_eV": 4.28, "stable_charges": [1, 0], "transition_levels": [{"charges": "+1/0", "above_valence_band_eV": 4.23, "below_conduction_band_eV": 0.05, "kind": "shallow donor"}]}, "ground_state": {"method": "r²SCAN", "program": "our DFT code", "energy_above_hull_meV_per_atom": 0, "magnetic_order": "none"}, "notes_on_the_results": {"notes": ["Charges from +1 to −1 were calculated, in a supercell of 58 atoms whose images lie 9.6 Å apart. There, at one k-point, VASP relaxed nine defect structures with PBEsol, and then, with r²SCAN, the best at each charge that the defect held. A relaxation stops, often at its first step in the second functional, once it is predicted to gain under 4 meV more in the first or 8 meV in the second, and that gain is counted. One that runs out of steps may have up to 50 meV left. The size correction (after Kumagai and Oba) uses a static permittivity of 10.2. Of three sites it is on the one that is lowest at a charge of +1, by 3.15 and 3.19 eV in PBEsol. Its other charges were started only there, and on another site its levels may differ.", "VASP then ran DD-RSH-CAM on two of the defect's structures and on the perfect cell, with the atoms held. Those are the states that were stable in r²SCAN or might become so, and the hybrid hasn't tested any other charge. The valence-band top is the perfect cell's highest level, moved by r²SCAN's step from its k-point to the true top, and the gap of 4.3 eV is DD-RSH-CAM's by our DFT code. These values leave out spin–orbit coupling, which narrows the ground state's gap by 0.02 eV. DD-RSH-CAM's share of exact exchange falls from 100% at short range to 28% at long range, which is the inverse of the crystal's electronic permittivity, and is half way between at 0.3 Å.", "As the Fermi level rises through the gap, the defect's charge goes from +1 to 0. (+1/0) is shallow: no deeper state of its electron was found, and a hydrogen-like model with a calculated band mass of 0.39 free-electron masses binds it by roughly 0.052 eV. No negative state was found to be stable in the gap.", "Counting from the valence-band top, the study from r²SCAN's energies, in HSE06's gap of 2.8 eV, has (+1/0) shallow, about 0.052 eV from its own band's edge by a hydrogen-like model.", "At a charge of +1, it has 4 Ba at 2.93 Å and 6 O at 3.47 Å, where O had 4 Ba at 2.51 Å and 6 O at 3.47 Å.", "In DD-RSH-CAM some of the charge is in a band at a charge of 0, so that state is left out.", "These further numbers aren't settled. A state at a charge of 0 isn't counted, since some of the charge is in a band. If it is counted, then by DD-RSH-CAM's own states, at +1 and 0, (+1/0) lies 0.10 eV inside the conduction band. The energy of so spread an electron depends on the cell. At its one k-point, the perfect crystal's lowest empty level lies 0.52 eV above the conduction-band bottom, and the electron gains up to 0.52 eV by exchange with itself.", "A shallow level's depth isn't the hybrid's own, since the model takes its mass and permittivity from the study in r²SCAN. In our tests on nine oxides of Zn, Cd or main-group metals, DD-RSH-CAM's gap was always wider than the measured one, by 0.7 eV on average. So this gap may be too wide, and levels may lie nearer one edge or both than is given."]}, "run_times": {"this_property": ["Our DFT code, r²SCAN DFPT permittivity and Born charges with their ground state (29 atoms, 32 k-points, 32-point k-mesh for the field's response in a reduced basis): 3.5 min on 16 vCPUs (Intel Xeon).", "Our DFT code, RPA@r²SCAN dielectric matrix at one q-point with its ground state (29 atoms, 1 k-point, 1,821 empty bands, 150 eV screening cutoff): 56 s on 16 vCPUs (Intel Xeon).", "Our DFT code, DD-RSH-CAM single point (29 atoms, 3×3×3 k-mesh): 71 s on 16 vCPUs (Intel Xeon).", "Our DFT code, HSE06 single point (29 atoms, 3×3×3 k-mesh): 60 s on 16 vCPUs (Intel Xeon).", "Our DFT code, r²SCAN single point with band energies (29 atoms, 4×4×4 k-mesh, bands at 4 k-points): 27 s on 4 vCPUs (Intel Xeon).", "Our DFT code, r²SCAN DFPT Γ-point phonons, permittivity and Born charges with their ground state (29 atoms, 32 k-points, 32-point k-mesh for the field's response in a reduced basis): 14 min on 16 vCPUs (Intel Xeon).", "pydefect, finite-size charge corrections, 13 runs: 2 to 4 s each on 4 vCPUs (AMD EPYC), summing to 42 s.", "Its runs, timed or not, include those on the perfect crystal, and the semilocal search for the defect's structures."]}}